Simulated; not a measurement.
{"material": "β-Al₀.₂₅Ga₁.₇₅O₃/β-AlGaO₃ on β-AlGaO₃(001)", "family": "junctions of β-Ga₂O₃'s alloys", "design": {"substrate": "beta-AlGaO3", "face": "001", "first": "beta-Al0.25Ga1.75O3", "second": "beta-AlGaO3"}, "junction": "β-Al₀.₂₅Ga₁.₇₅O₃/β-AlGaO₃ on β-AlGaO₃(001)", "structure": "β-gallia", "substrate": "β-AlGaO₃", "face": "(001)", "method": {"program": "dft", "version": "0.2.0 for most permittivities and relaxations of superlattices", "settings": "PAW at 520 eV. Each layer is relaxed in r²SCAN as a strained bulk crystal. Its band edges are those of a dielectric-dependent hybrid, which is PBE0 with its share of exact exchange set once to the inverse of the layer's electronic permittivity in r²SCAN. r²SCAN adds the shifts from a finer k-mesh and from spin–orbit coupling. The potentials at the atoms of an r²SCAN superlattice line up the two layers, whose middles are held while the interfaces relax, and the barriers are the mean of its two interfaces'."}, "check_against_measurements": {"summary": "The barrier for electrons was compared with 10 measured junctions of β-(Al,Ga)₂O₃ on β-Ga₂O₃ (Bhuiyan et al., 2020, 2021 and 2023; Wakabayashi et al., 2018), each a valence offset from photoemission plus measured gaps, with up to 52% Al, which was rounded to eighths. Its mean error was 0.07 eV in a value and 0.12 eV in a change between two junctions, but nine of the ten come from one laboratory and are uncertain by 0.15 to 0.2 eV, and four are on (100), which isn't offered here since its calculated value depends by up to 0.2 eV on where the alloy's cell is cut. The barrier for holes, on which the type of alignment rests, failed its check, and the face's effect, alloys with In or more Al, other substrates and the gaps are unchecked.", "properties": {"barrier for electrons": {"bar": "met", "least_change_taken_as_resolved": "0.2 eV"}}, "failed": {"barrier for holes": "an error in a change of 0.133 eV, against a bar of 0.06 and 0.125 for predicting no change"}}, "warnings": "An alloy is one small ordered cell, the interfaces are undoped, and the atoms don't vibrate. Whether a layer could be grown, or would relax its strain, separate or take another structure, is untested.", "definitions": "The barrier for electrons is the second layer's conduction edge less the first's, and that for holes is the first's valence edge less the second's. Of the four methods, the last is the result, and the only one that the check against measurements speaks of. The substrate only sets the lattice in the plane. Strain is positive under tension, against a lattice that in an alloy is interpolated linearly between calculated ones.", "barriers_from_the_first_layer_into_the_second_eV": {"r²SCAN": {"electrons": 0.714, "holes": -0.107}, "HSE06": {"electrons": 0.685, "holes": -0.069}, "dielectric-dependent hybrid": {"electrons": 0.786, "holes": 0.11}, "that hybrid with spin–orbit coupling": {"electrons": 0.786, "holes": 0.11}}, "calculated_alignment": "straddling (type I)", "layers": [{"material": "β-Al₀.₂₅Ga₁.₇₅O₃", "is_an_ordered_model_of_an_alloy": true, "strains_along_the_cell_vectors_in_the_plane_percent": [-1.37, -1.62], "principal_strains_in_the_plane_percent": [-1.62, -1.37], "strain_along_the_growth_percent": 0.94, "mean_bonds_A": {"Al–O": 1.929, "Ga–O": 1.981, "Ga–O in tetrahedra": 1.836}, "electronic_permittivity_r2scan": 3.65, "share_of_exact_exchange": 0.274, "orbitals_of_the_edges_r2scan": {"valence": {"O 2p": 0.985, "Ga 3d": 0.007}, "conduction": {"O 2s": 0.318, "O 2p": 0.027, "Al 3s": 0.038, "Ga 4s": 0.599, "Ga 4p": 0.018}}, "gap_eV": {"r²SCAN": 3.339, "HSE06": 4.48, "dielectric-dependent hybrid": 5.452, "that hybrid with spin–orbit coupling": 5.453}, "structure_before_relaxing_A": {"symbols": ["O", "O", "O", "O", "O", "O", "O", "O", "O", "O", "O", "O", "Al", "Ga", "Ga", "Ga", "Ga", "Ga", "Ga", "Ga"], "cell": [[12.031, 0.0, 0.0], [0.0, 2.974, 0.0], [-1.396402, 0.0, 5.668045]], "positions": [[1.831511, 0.0, 0.623485], [7.847011, 1.487, 0.623485], [5.608501, 0.0, 1.456688], [11.624001, 1.487, 1.456688], [9.339409, 0.0, 2.476936], [3.323909, 1.487, 2.476936], [1.295189, 0.0, 3.191109], [7.310689, 1.487, 3.191109], [5.026097, 0.0, 4.211357], [-0.989403, 1.487, 4.211357], [8.803087, 0.0, 5.04456], [2.787587, 1.487, 5.04456], [7.50199, 0.0, 1.779766], [1.48649, 1.487, 1.779766], [3.132608, 0.0, 3.888279], [9.148108, 1.487, 3.888279], [10.661948, 0.0, 1.161949], [4.646448, 1.487, 1.161949], [-0.027349, 0.0, 4.506096], [5.988151, 1.487, 4.506096]]}, "structure_after_relaxing_A": {"symbols": ["O", "O", "O", "O", "O", "O", "O", "O", "O", "O", "O", "O", "Al", "Ga", "Ga", "Ga", "Ga", "Ga", "Ga", "Ga"], "cell": [[12.031, 0.0, 0.0], [0.0, 2.974, 0.0], [-1.38668, 0.0, 5.66972]], "positions": [[1.859191, 0.0, 0.622023], [7.843946, 1.487, 0.685808], [5.672811, 0.0, 1.452948], [11.609738, 1.487, 1.4273], [9.294712, -0.0, 2.451747], [3.355022, 1.487, 2.488], [1.30005, -0.0, 3.183742], [7.293394, 1.487, 3.137815], [5.062936, 0.0, 4.249178], [-1.001716, 1.487, 4.218849], [8.733573, -0.0, 5.024054], [2.781501, 1.487, 5.059444], [7.482059, -0.0, 1.801814], [1.47298, 1.487, 1.79088], [3.18493, 0.0, 3.888677], [9.15258, 1.487, 3.850105], [10.596518, -0.0, 1.124283], [4.656239, 1.487, 1.156783], [0.015703, 0.0, 4.523424], [6.077036, 1.487, 4.560327]]}}, {"material": "β-AlGaO₃", "is_an_ordered_model_of_an_alloy": true, "strains_along_the_cell_vectors_in_the_plane_percent": [0.0, 0.0], "principal_strains_in_the_plane_percent": [0.0, 0.0], "strain_along_the_growth_percent": -0.18, "mean_bonds_A": {"Al–O": 1.931, "Ga–O in tetrahedra": 1.842}, "electronic_permittivity_r2scan": 3.34, "share_of_exact_exchange": 0.299, "orbitals_of_the_edges_r2scan": {"valence": {"O 2p": 0.982, "Ga 4p": 0.007}, "conduction": {"O 2s": 0.309, "O 2p": 0.058, "Al 3s": 0.198, "Ga 4s": 0.426, "Ga 4p": 0.008}}, "gap_eV": {"r²SCAN": 3.946, "HSE06": 5.096, "dielectric-dependent hybrid": 6.348, "that hybrid with spin–orbit coupling": 6.349}, "structure_before_relaxing_A": {"symbols": ["O", "O", "O", "O", "O", "O", "O", "O", "O", "O", "O", "O", "Al", "Al", "Al", "Al", "Ga", "Ga", "Ga", "Ga"], "cell": [[12.031, 0.0, 0.0], [0.0, 2.974, 0.0], [-1.37547, 0.0, 5.545978]], "positions": [[1.833813, 0.0, 0.610058], [7.849313, 1.487, 0.610058], [5.61388, 0.0, 1.425316], [11.62938, 1.487, 1.425316], [9.348556, 0.0, 2.423593], [3.333056, 1.487, 2.423593], [1.306973, 0.0, 3.122386], [7.322473, 1.487, 3.122386], [5.04165, 0.0, 4.120662], [-0.97385, 1.487, 4.120662], [8.821716, 0.0, 4.935921], [2.806216, 1.487, 4.935921], [7.508562, 0.0, 1.741437], [1.493062, 1.487, 1.741437], [3.146967, 0.0, 3.804541], [9.162467, 1.487, 3.804541], [10.666239, 0.0, 1.136926], [4.650739, 1.487, 1.136926], [-0.010709, 0.0, 4.409053], [6.004791, 1.487, 4.409053]]}, "structure_after_relaxing_A": {"symbols": ["O", "O", "O", "O", "O", "O", "O", "O", "O", "O", "O", "O", "Al", "Al", "Al", "Al", "Ga", "Ga", "Ga", "Ga"], "cell": [[12.031, 0.0, 0.0], [0.0, 2.974, 0.0], [-1.41516, 0.0, 5.535791]], "positions": [[1.809234, -0.0, 0.648002], [7.824734, 1.487, 0.648002], [5.663588, -0.0, 1.438131], [11.679088, 1.487, 1.438131], [9.301031, -0.0, 2.425845], [3.285531, 1.487, 2.425845], [1.314809, -0.0, 3.109946], [7.330309, 1.487, 3.109946], [4.952252, -0.0, 4.09766], [-1.063248, 1.487, 4.09766], [8.806607, -0.0, 4.887789], [2.791107, 1.487, 4.887789], [7.492344, -0.0, 1.759351], [1.476844, 1.487, 1.759351], [3.123496, -0.0, 3.77644], [9.138996, 1.487, 3.77644], [10.650722, -0.0, 1.130637], [4.635222, 1.487, 1.130637], [-0.034882, -0.0, 4.405154], [5.980618, 1.487, 4.405154]]}}], "superlattice": {"thicknesses_A": {"β-Al₀.₂₅Ga₁.₇₅O₃": 14.2, "β-AlGaO₃": 13.8}, "atoms_held": [1, 4, 7, 10, 13, 16, 19, 21, 23, 25, 26, 28, 31, 34, 37, 39, 41, 44, 46, 48, 51, 53, 54, 56, 58, 60, 63, 66, 69, 72, 75, 78, 80, 82, 85, 88, 91, 93, 95, 98], "structure_before_relaxing_A": {"symbols": ["O", "O", "O", "O", "O", "O", "O", "O", "O", "O", "O", "O", "O", "O", "O", "O", "O", "O", "O", "O", "O", "O", "O", "O", "O", "O", "O", "O", "O", "O", "Al", "Al", "Al", "Ga", "Ga", "Ga", "Ga", "Ga", "Ga", "Ga", "Ga", "Ga", "Ga", "Ga", "Ga", "Ga", "Ga", "Ga", "Ga", "Ga", "O", "O", "O", "O", "O", "O", "O", "O", "O", "O", "O", "O", "O", "O", "O", "O", "O", "O", "O", "O", "O", "O", "O", "O", "O", "O", "O", "O", "O", "O", "Al", "Al", "Al", "Al", "Al", "Al", "Al", "Al", "Al", "Al", "Ga", "Ga", "Ga", "Ga", "Ga", "Ga", "Ga", "Ga", "Ga", "Ga"], "cell": [[12.031, 0.0, 0.0], [0.0, 2.974, 0.0], [5.0264, 0.0, 28.013777]], "positions": [[1.859191, 0.0, 0.622023], [12.503511, 0.0, 6.291743], [11.116831, 0.0, 11.961463], [7.843946, 1.487, 0.685808], [6.457266, 1.487, 6.355528], [5.070586, 1.487, 12.025248], [5.672811, 0.0, 1.452948], [4.286131, 0.0, 7.122668], [2.899451, 0.0, 12.792388], [11.609738, 1.487, 1.4273], [10.223058, 1.487, 7.09702], [8.836378, 1.487, 12.76674], [9.294712, 0.0, 2.451747], [7.908032, 0.0, 8.121467], [6.521352, 0.0, 13.791187], [3.355022, 1.487, 2.488], [1.968342, 1.487, 8.15772], [12.612662, 1.487, 13.82744], [1.30005, 0.0, 3.183742], [11.94437, 0.0, 8.853462], [7.293394, 1.487, 3.137815], [5.906714, 1.487, 8.807535], [5.062936, 0.0, 4.249178], [3.676256, 0.0, 9.918898], [11.029284, 1.487, 4.218849], [9.642604, 1.487, 9.888569], [8.733573, 0.0, 5.024054], [7.346893, 0.0, 10.693774], [2.781501, 1.487, 5.059444], [13.425821, 1.487, 10.729164], [7.482059, 0.0, 1.801814], [6.095379, 0.0, 7.471534], [4.708699, 0.0, 13.141254], [1.47298, 1.487, 1.79088], [12.1173, 1.487, 7.4606], [10.73062, 1.487, 13.13032], [3.18493, 0.0, 3.888677], [1.79825, 0.0, 9.558397], [9.15258, 1.487, 3.850105], [7.7659, 1.487, 9.519825], [10.596518, 0.0, 1.124283], [9.209838, 0.0, 6.794003], [7.823158, 0.0, 12.463723], [4.656239, 1.487, 1.156783], [3.269559, 1.487, 6.826503], [13.913879, 1.487, 12.496223], [12.046703, 0.0, 4.523424], [10.660023, 0.0, 10.193144], [6.077036, 1.487, 4.560327], [4.690356, 1.487, 10.230047], [9.665954, 0.0, 17.590198], [8.250794, 0.0, 23.125988], [3.650454, 1.487, 17.590198], [14.266294, 1.487, 23.125988], [13.520308, 0.0, 18.380326], [12.105148, 0.0, 23.916117], [7.504808, 1.487, 18.380326], [6.089648, 1.487, 23.916117], [5.126751, 0.0, 19.36804], [15.742591, 0.0, 24.903832], [11.142251, 1.487, 19.36804], [9.727091, 1.487, 24.903832], [10.586689, 0.0, 14.51635], [9.171529, 0.0, 20.052141], [7.756369, 0.0, 25.587932], [4.571189, 1.487, 14.51635], [15.187029, 1.487, 20.052141], [13.771869, 1.487, 25.587932], [14.224132, 0.0, 15.504064], [12.808972, 0.0, 21.039855], [11.393812, 0.0, 26.575646], [8.208632, 1.487, 15.504064], [6.793472, 1.487, 21.039855], [5.378312, 1.487, 26.575646], [6.047487, 0.0, 16.294193], [4.632327, 0.0, 21.829984], [15.248167, 0.0, 27.365775], [12.062987, 1.487, 16.294193], [10.647827, 1.487, 21.829984], [9.232667, 1.487, 27.365775], [15.349064, 0.0, 18.701546], [13.933904, 0.0, 24.237337], [9.333564, 1.487, 18.701546], [7.918404, 1.487, 24.237337], [12.395376, 0.0, 15.182844], [10.980216, 0.0, 20.718635], [9.565056, 0.0, 26.254426], [6.379876, 1.487, 15.182844], [4.964716, 1.487, 20.718635], [15.580556, 1.487, 26.254426], [6.476442, 0.0, 18.072832], [5.061282, 0.0, 23.608624], [12.491942, 1.487, 18.072832], [11.076782, 1.487, 23.608624], [9.236998, 0.0, 15.811558], [7.821838, 0.0, 21.347349], [6.406678, 0.0, 26.88314], [3.221498, 1.487, 15.811558], [13.837338, 1.487, 21.347349], [12.422178, 1.487, 26.88314]]}, "structure_after_relaxing_A": {"symbols": ["O", "O", "O", "O", "O", "O", "O", "O", "O", "O", "O", "O", "O", "O", "O", "O", "O", "O", "O", "O", "O", "O", "O", "O", "O", "O", "O", "O", "O", "O", "Al", "Al", "Al", "Ga", "Ga", "Ga", "Ga", "Ga", "Ga", "Ga", "Ga", "Ga", "Ga", "Ga", "Ga", "Ga", "Ga", "Ga", "Ga", "Ga", "O", "O", "O", "O", "O", "O", "O", "O", "O", "O", "O", "O", "O", "O", "O", "O", "O", "O", "O", "O", "O", "O", "O", "O", "O", "O", "O", "O", "O", "O", "Al", "Al", "Al", "Al", "Al", "Al", "Al", "Al", "Al", "Al", "Ga", "Ga", "Ga", "Ga", "Ga", "Ga", "Ga", "Ga", "Ga", "Ga"], "cell": [[12.031, 0.0, 0.0], [0.0, 2.974, 0.0], [5.0264, 0.0, 28.013777]], "positions": [[1.85921, 0.0, 0.618725], [12.503511, 0.0, 6.291743], [11.118445, 0.0, 11.959839], [7.827228, 1.487, 0.678074], [6.457266, 1.487, 6.355528], [5.081409, 1.487, 12.02647], [5.665632, 0.0, 1.457786], [4.286131, 0.0, 7.122668], [2.909518, 0.0, 12.796152], [11.611615, 1.487, 1.452964], [10.223058, 1.487, 7.09702], [8.836704, 1.487, 12.757865], [9.290658, 0.0, 2.44425], [7.908032, 0.0, 8.121467], [6.522647, 0.0, 13.819579], [3.354735, 1.487, 2.482802], [1.968342, 1.487, 8.15772], [12.605957, 1.487, 13.841165], [1.303189, 0.0, 3.187512], [11.94437, 0.0, 8.853462], [7.292805, 1.487, 3.137536], [5.906714, 1.487, 8.807535], [5.062388, 0.0, 4.252283], [3.676256, 0.0, 9.918898], [11.026876, 1.487, 4.225112], [9.642604, 1.487, 9.888569], [8.733573, 0.0, 5.024054], [7.345499, 0.0, 10.697258], [2.781501, 1.487, 5.059444], [13.429564, 1.487, 10.734573], [7.474959, 0.0, 1.802423], [6.095379, 0.0, 7.471534], [4.725617, 0.0, 13.140801], [1.47358, 1.487, 1.792783], [12.1173, 1.487, 7.4606], [10.729322, 1.487, 13.124091], [3.185844, 0.0, 3.886844], [1.79825, 0.0, 9.558397], [9.152408, 1.487, 3.847228], [7.7659, 1.487, 9.519825], [10.60461, 0.0, 1.124548], [9.209838, 0.0, 6.794003], [7.812332, 0.0, 12.471889], [4.650785, 1.487, 1.143498], [3.269559, 1.487, 6.826503], [13.910212, 1.487, 12.504362], [12.046703, 0.0, 4.523424], [10.658652, 0.0, 10.19081], [6.077036, 1.487, 4.560327], [4.691066, 1.487, 10.229257], [9.659287, 0.0, 17.586689], [8.250794, 0.0, 23.125988], [3.654684, 1.487, 17.589738], [14.266294, 1.487, 23.125988], [13.520308, 0.0, 18.380326], [12.103436, 0.0, 23.913622], [7.504808, 1.487, 18.380326], [6.090123, 1.487, 23.922202], [5.126751, 0.0, 19.36804], [15.741443, 0.0, 24.90264], [11.142251, 1.487, 19.36804], [9.730837, 1.487, 24.908486], [10.585691, 0.0, 14.5342], [9.171529, 0.0, 20.052141], [7.759768, 0.0, 25.588574], [4.561715, 1.487, 14.494835], [15.187029, 1.487, 20.052141], [13.76577, 1.487, 25.587367], [14.238789, 0.0, 15.501573], [12.808972, 0.0, 21.039855], [11.405452, 0.0, 26.587003], [8.201842, 1.487, 15.479476], [6.793472, 1.487, 21.039855], [5.367264, 1.487, 26.584488], [6.04502, 0.0, 16.284774], [4.632327, 0.0, 21.829984], [15.226868, 0.0, 27.356306], [12.074283, 1.487, 16.29153], [10.647827, 1.487, 21.829984], [9.248402, 1.487, 27.375012], [15.349064, 0.0, 18.701546], [13.928606, 0.0, 24.239059], [9.333564, 1.487, 18.701546], [7.92358, 1.487, 24.240027], [12.412248, 0.0, 15.179538], [10.980216, 0.0, 20.718635], [9.574768, 0.0, 26.265842], [6.370242, 1.487, 15.165316], [4.964716, 1.487, 20.718635], [15.570233, 1.487, 26.249024], [6.473753, 0.0, 18.06749], [5.061282, 0.0, 23.608624], [12.492958, 1.487, 18.071224], [11.076782, 1.487, 23.608624], [9.221857, 0.0, 15.810595], [7.821838, 0.0, 21.347349], [6.401095, 0.0, 26.869114], [3.229791, 1.487, 15.808857], [13.837338, 1.487, 21.347349], [12.431797, 1.487, 26.908213]]}}, "run_times": ["r²SCAN relaxation of a strained layer in the DFT code, 2 runs (20 atoms): 29 to 33 s each on 16 vCPUs (AMD EPYC, Intel Xeon).", "r²SCAN bands and permittivity of a strained layer in the DFT code, 2 runs (20 atoms): 99 to 106 s each on 16 vCPUs (AMD EPYC).", "r²SCAN, HSE06, dielectric-dependent hybrid and spin–orbit levels of a strained layer in the DFT code, 2 runs (20 atoms): 83 to 113 s each on 16 vCPUs (Intel Xeon).", "r²SCAN relaxation of the superlattice (100 atoms): 99 s on 16 vCPUs (Intel Xeon)."]}